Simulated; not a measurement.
{"formula": "Sr11Os4O24", "space_group": "I4_1/a", "property": "electric field gradients and quadrupole couplings", "method": {"name": "r²SCAN", "program": "dft", "known_error": "These runs use the DFT code's usual PAW data, as the ground state did."}, "notes": ["The gradients are for atoms at rest. Vzz is the tensor's principal value of largest size. A coupling is the size of eQVzz/h, for the isotope's tabulated quadrupole moment Q (Stone, IAEA, INDC(NDS)-0833, 2021). A site's number counts its element's sites in the structure's order.", "Spin–orbit coupling is left out, which can move the gradients at and beside Os. In our tests it moved some heavy elements' by next to nothing, and Bi's in Bi₂Se₃ by over half.", "The gradient at Os depends on how its open d shell is filled, which spin–orbit coupling, left out here, can change. In our tests on four salts of Fe with nearly degenerate d orbitals, the splittings were mostly 1.6 to 3 times too large.", "The remaining notes are on the crystal's structure and ground state.", "The magnetic orders were compared without spin–orbit coupling, which is strong on Os, and can change which is lowest.", "r²SCAN can choose the wrong magnetic order, or give one to a crystal that really has none."], "caution": "Some of these results are doubtful; see the notes after them.", "structure": {"origin_choice": 2, "cell": {"a": 11.692, "c": 16.028}, "sites": [["Sr", "4a", 0, 0.25, 0.125], ["Sr", "8e", 0, 0.25, 0.3617], ["Sr", "16f", 0.0239, 0.0366, 0.719], ["Sr", "16f", 0.2049, 0.0127, 0.1373], ["Os", "8c", 0, 0, 0], ["Os", "8d", 0, 0, 0.5], ["O", "16f", 0.013, 0.4758, 0.1175], ["O", "16f", 0.0758, 0.4221, 0.5841], ["O", "16f", 0.0966, 0.1267, 0.476], ["O", "16f", 0.1044, 0.4374, 0.4213], ["O", "16f", 0.1148, 0.1131, 0.9972], ["O", "16f", 0.1214, 0.3828, 0.9814]], "relaxed_in": "r²SCAN", "starting_structure": "a calculated one from the Materials Project"}, "values": {"sites": {"Sr1": {"Vzz_1e21_V_per_m2": 6.21, "asymmetry": 0.05, "isotope": "87Sr", "quadrupole_coupling_size_MHz": 45.8, "highest_NQR_line_MHz": 7.63}, "Sr2": {"Vzz_1e21_V_per_m2": 3.4, "asymmetry": 0.72, "isotope": "87Sr", "quadrupole_coupling_size_MHz": 25.1, "highest_NQR_line_MHz": 3.99}, "Sr3": {"Vzz_1e21_V_per_m2": 7.11, "asymmetry": 0.96, "isotope": "87Sr", "quadrupole_coupling_size_MHz": 52.4, "highest_NQR_line_MHz": 8.05}, "Sr4": {"Vzz_1e21_V_per_m2": 5.91, "asymmetry": 0.92, "isotope": "87Sr", "quadrupole_coupling_size_MHz": 43.6, "highest_NQR_line_MHz": 6.74}, "Os1": {"Vzz_1e21_V_per_m2": 10.4, "asymmetry": 0.55, "Vzz_axis": "towards a neighbouring O", "isotope": "189Os", "quadrupole_coupling_size_MHz": 215, "highest_NQR_line_MHz": 113}, "Os2": {"Vzz_1e21_V_per_m2": 23.4, "asymmetry": 0.31, "Vzz_axis": "at 15° to its shortest bond (to O)", "isotope": "189Os", "quadrupole_coupling_size_MHz": 488, "highest_NQR_line_MHz": 248}, "O1": {"Vzz_1e21_V_per_m2": 3.81, "asymmetry": 0.78, "isotope": "17O", "quadrupole_coupling_size_MHz": 2.36, "highest_NQR_line_MHz": 0.647}, "O2": {"Vzz_1e21_V_per_m2": 1.54, "asymmetry": 0.8, "isotope": "17O", "quadrupole_coupling_size_MHz": 0.952, "highest_NQR_line_MHz": 0.26}, "O3": {"Vzz_1e21_V_per_m2": -4.53, "asymmetry": 0.95, "isotope": "17O", "quadrupole_coupling_size_MHz": 2.81, "highest_NQR_line_MHz": 0.749}, "O4": {"Vzz_1e21_V_per_m2": -5.14, "asymmetry": 0.35, "isotope": "17O", "quadrupole_coupling_size_MHz": 3.18, "highest_NQR_line_MHz": 0.932}, "O5": {"Vzz_1e21_V_per_m2": -3.0, "asymmetry": 0.45, "isotope": "17O", "quadrupole_coupling_size_MHz": 1.86, "highest_NQR_line_MHz": 0.538}, "O6": {"Vzz_1e21_V_per_m2": 6.99, "asymmetry": 0.15, "isotope": "17O", "quadrupole_coupling_size_MHz": 4.33, "highest_NQR_line_MHz": 1.29}}}, "ground_state": {"method": "r²SCAN", "program": "dft", "energy_above_hull_meV_per_atom": 0, "magnetic_order": "antiferromagnetic", "kind_of_order_is_decided_in_this_method": false}, "notes_on_the_results": {"notes": ["By Löwdin's projections in the DFT code, Os1's d orbitals hold 5.61 electrons, and dxy + dx²−y² − (dxz + dyz)/2 − dz² is +0.20, with z along the axis of Vzz; Os2's d orbitals hold 5.44 electrons, and dxy + dx²−y² − (dxz + dyz)/2 − dz² is +0.39, with z along the axis of Vzz. These counts move charge from anions to cations, so they compare only between sites with like neighbours, and to about 0.03 electron. A positive imbalance makes Vzz more positive, but uneven p orbitals, which aren't counted, often outweigh it.", "We haven't compared a gradient at Os1 and Os2 with measurement, so the known error doesn't cover it.", "The gradients are those of the magnetic state, whose order, uneven filling of the orbitals or slight distortion can give a site a gradient or an asymmetry that the structure's symmetry forbids. Where it makes a site's atoms differ, the largest is given. Vzz runs from +9.9 to +10.4 at Os1 and from +22.3 to +23.4 at Os2. An NQR line leaves out the hyperfine field of that order, which would split it.", "Where the asymmetry is near 1, Vzz's sign and axis say little.", "The remaining notes are on the crystal's structure and ground state.", "The magnetic order is undecided, since the lowest states are too close to rank with confidence.", "The ground state's band edges weren't searched for again with spin–orbit coupling, so its gap with that may be too wide.", "Without a U, the gap in r²SCAN of a compound with moments on an open d shell can be several times too narrow."]}, "run_times": {"this_property": ["r²SCAN single point with electric field gradients (78 atoms, 4×4×4 k-mesh, spin-polarised): 11 min on 16 vCPUs (Intel Xeon).", "r²SCAN single point (78 atoms, 4×4×4 k-mesh, spin-polarised): 21 min on 16 vCPUs (Intel Xeon).", "Together these used 8.5 vCPU-hours."]}}